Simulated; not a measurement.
{"molecule": "MoO(NMe2)", "what": "The cross section and rate for the ionisation of (dimethylamido)oxomolybdenum by electrons, with its polarisability, in the gas", "formula": "C2H6MoNO", "ligands": {"NMe2": "dimethylamido"}, "about": "Each species is calculated as one molecule in vacuum, in its lowest form found. Molecules are chosen to fill series, and some have never been made.", "series": ["The ions of MO(NMe2), in the gas", "The ions of Mo(O)X, in the gas", "The ions of MoOₙ(NMe2), in the gas", "The ions of MoO(NMe2)ₙ, in the gas"], "method": {"structure": "The lowest form found of the neutral, a quartet, from starts that the learned potential OrbMol-v2 proposed. It was relaxed in ωB97X-D3(BJ), in PySCF.", "cross_section": "The binary-encounter-Bethe (BEB) model of Kim and Rudd (Phys. Rev. A 50, 3954), a formula with no fitted constant, on the binding and kinetic energies of Hartree–Fock orbitals from PySCF 2.15.1. Those are in def2-TZVP. The level with the largest share (99%) of the orbital that ωB97X-D3(BJ)'s ion lacks is moved to ωB97M-V's vertical ionisation energy, as is any that lies above that, and the others keep Hartree–Fock's energies, which are often too deep. The rates depend strongly on those levels, so they're rougher than the peak. It's the total over all the ions that a collision gives, but leaves out excitation followed by autoionisation. Orbitals of like energies are listed together. Atoms beyond Ne have that basis uncontracted, and SBKJC core potentials, after Huo and Kim (Chem. Phys. Lett. 319, 576). Ionisation from those cores is left out.", "on_G₀W₀'s_levels": "The same sum, on ωB97X-D3(BJ)'s orbitals in that basis, with their binding energies from PySCF's G₀W₀ (density-fitted, by analytic continuation), and with no level moved. Each estimates a band of the photoelectron spectrum, without spin–orbit coupling, though beyond about 20 eV a real band often breaks up into satellites. Levels that DFT puts deeper than 40 eV only keep DFT's energies, and are marked so. A level's make-up is Löwdin's, in the free atoms' orbitals. Each spin has levels of its own, which only roughly stand for the ion's multiplets.", "dipole_and_polarisability": "ωB97M-V without its VV10 term, in PySCF, with all electrons in x2c-TZVPPall and diffuse functions. The polarisability is the electronic part alone, from the dipole in small static fields."}, "checks_against_measurements": ["On 1 measured peak cross section of a transition metal's compound, BEB on Hartree–Fock's levels is off by 0.30 Å² (2.0%), but that is too few to judge. BEB on G₀W₀'s levels is off by 9.7%.", "The rates, and the cross sections away from the peak, aren't checked.", "On 23 measured first photoelectron bands of transition metals' compounds (mostly closed shells), G₀W₀ is off by a mean of 0.25 eV (2.6%) and at most 0.7 eV, which passes the limit of 5% that was set beforehand. Their deeper levels aren't checked.", "On 16 measured polarisabilities (of hydrides, halides, three metallocenes and OsO4), ωB97M-V is off by a mean of 0.31 Å³ (3.6%), which passes the limit of 6% that was set beforehand, as do its trends. It had no case like this one, so this counts as unchecked."], "vertical_ionisation_energy_eV": {"ωB97M-V": 7.22, "PBE0-D3(BJ)": 7.28, "r²SCAN-D4": 7.33, "B2GP-PLYP-D3(BJ)": 7.14, "CCSD(T)": 7.27}, "Hartree–Fock_orbitals_[binding_eV,kinetic_eV,electrons]": [[8.3, 30.3, 1, "moved to the ionisation energy"], [8.9, 43.2, 1], [10.4, 41.4, 1], [10.7, 52.0, 1], [11.9, 48.0, 1], [12.7, 51.4, 2], [13.0, 49.8, 1], [13.7, 58.6, 1], [14.2, 57.1, 3], [14.4, 42.0, 1], [14.7, 35.8, 1], [14.9, 39.6, 1], [15.3, 27.6, 2], [17.0, 34.8, 2], [17.4, 26.5, 2], [17.9, 31.3, 2], [23.1, 40.6, 2], [26.5, 37.1, 2], [31.6, 77.1, 1], [32.6, 59.1, 1], [32.7, 50.7, 1], [33.3, 73.4, 1], [48.3, 51.3, 2], [51.2, 49.2, 1], [54.1, 49.7, 3], [81.0, 33.1, 1], [84.8, 32.7, 1], [306.6, 435.9, 4], [423.4, 601.9, 2], [559.0, 794.6, 2]], "BEB_cross_section_Å²": {"8 eV": 0.117, "10 eV": 0.501, "12 eV": 1.04, "15 eV": 2.19, "20 eV": 4.9, "30 eV": 8.96, "50 eV": 12.4, "70 eV": 13.3, "100 eV": 13.2, "200 eV": 10.8, "500 eV": 6.46, "1000 eV": 3.95}, "its_peak": {"eV": 79, "Å²": 13.4}, "BEB_rate_coefficient_for_Maxwellian_electrons_m³_per_s": {"kT = 2 eV": {"value": 6.3e-16, "with_the_methods'_highest_and_lowest_ionisation_energies": [6e-16, 6.5e-16]}, "kT = 3 eV": {"value": 3.7e-15, "with_the_methods'_highest_and_lowest_ionisation_energies": [3.5e-15, 3.7e-15]}, "kT = 5 eV": {"value": 2e-14, "with_the_methods'_highest_and_lowest_ionisation_energies": [1.9e-14, 2e-14]}, "kT = 10 eV": {"value": 9.3e-14, "with_the_methods'_highest_and_lowest_ionisation_energies": [9.3e-14, 9.4e-14]}}, "on_G₀W₀'s_levels": {"G₀W₀_levels_[binding_eV,kinetic_eV,electrons,make-up]": [[7.4, 30.5, 1, "45% Mo 5s, 29% Mo 4d"], [8.0, 49.9, 1, "47% Mo 4d, 29% N 2p"], [8.6, 51.7, 1, "82% Mo 4d"], [9.3, 42.5, 1, "61% N 2p"], [9.9, 45.2, 1, "53% Mo 4d, 32% N 2p"], [11.0, 54.8, 1, "52% O 2p, 23% N 2p"], [11.3, 52.5, 1, "39% O 2p, 24% N 2p"], [11.9, 55.2, 1, "71% O 2p, 25% Mo 4d"], [12.0, 66.5, 1, "70% O 2p"], [12.2, 53.6, 1, "63% O 2p, 33% Mo 4d"], [12.3, 65.5, 1, "62% O 2p, 25% Mo 4d"], [12.8, 45.8, 1, "27% O 2p, 20% Mo 4d"], [13.2, 43.9, 1, "28% C 2p, 23% O 2p"], [13.8, 35.7, 2, "46% C 2p, 30% H 1s"], [14.5, 28.3, 2, "59% C 2p, 37% H 1s"], [15.8, 35.8, 2, "46% C 2p, 29% N 2p"], [16.1, 26.9, 2, "51% C 2p, 24% H 1s"], [16.5, 31.3, 2, "46% C 2p, 22% H 1s"], [20.6, 41.7, 2, "31% H 1s, 23% C 2s"], [23.5, 38.4, 2, "47% C 2s, 31% H 1s"], [26.8, 82.1, 2, "76% O 2s"], [28.0, 50.4, 2, "40% N 2s, 24% C 2s"], [44.2, 50.8, 2, "99% Mo 4p", "DFT's"], [46.4, 49.8, 3, "97% Mo 4p", "DFT's"], [47.2, 49.3, 1, "93% Mo 4p", "DFT's"], [72.0, 33.1, 1, "97% Mo 4s", "DFT's"], [73.6, 33.0, 1, "97% Mo 4s", "DFT's"], [280.6, 435.5, 4, "99% C 1s", "DFT's"], [392.5, 601.4, 2, "100% N 1s", "DFT's"], [522.6, 793.9, 2, "100% O 1s", "DFT's"]], "BEB_cross_section_Å²": {"8 eV": 0.0783, "10 eV": 0.677, "12 eV": 1.53, "15 eV": 3.3, "20 eV": 6.61, "30 eV": 11.2, "50 eV": 14.9, "70 eV": 15.7, "100 eV": 15.4, "200 eV": 12.4, "500 eV": 7.35, "1000 eV": 4.48}, "its_peak": {"eV": 75, "Å²": 15.8}, "BEB_rate_coefficient_for_Maxwellian_electrons_m³_per_s": {"kT = 2 eV": 8.6e-16, "kT = 3 eV": 5.1e-15, "kT = 5 eV": 2.6e-14, "kT = 10 eV": 1.2e-13}, "agreement": "Its first level, at 7.44 eV, is 3% above ωB97M-V's vertical ionisation energy. Its peak is 18% above that on Hartree–Fock's levels, and its rate at kT = 3 eV is 39% above theirs."}, "in_ωB97M-V": {"dipole_moment_D": 4.28, "mean_polarisability_Å³": 13.2}, "atoms_in_ωB97X-D3(BJ)_Å": "Mo 0.000 0.000 0.000; O 0.701 1.323 0.754; C -0.321 0.411 -3.069; N -0.453 -0.350 -1.848; C -1.055 -1.662 -2.026; H -1.301 0.582 -3.534; H 0.134 1.379 -2.856; H 0.310 -0.117 -3.796; H -2.071 -1.587 -2.433; H -1.129 -2.188 -1.061; H -0.455 -2.294 -2.693", "run_times": ["ωB97X-D3(BJ) relaxations of a neutral species, with its vibrations, and its single points in four functionals and with spin–orbit coupling, and its ions at that structure, its Hartree–Fock orbitals and its dipole in small fields, in PySCF (11 atoms): 1,061 s on 8 vCPUs (AMD EPYC).", "ωB97X-D3(BJ) single points of a neutral and its cation, with the neutral's Hartree–Fock orbitals and G0W0 levels, in PySCF (11 atoms): 118 s on 4 vCPUs (Intel Xeon)."]}